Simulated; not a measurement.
{"formula": "Sr2Au3Ga6", "space_group": "P-62m", "property": "orbital make-up of the electronic states", "method": {"name": "r²SCAN, with Löwdin's projections of the states", "program": "our DFT code", "known_error": "In our tests on 61 crystals, our DFT code and VASP agreed within 0.05 eV on a centre and 1 point on a share nine times in ten, but another choice of orbitals often changes a share by 10 to 60% of itself, and typically moves a centre by 0.1 eV, or by 0.3 for an early metal's d and 0.7 for a metal's p."}, "notes": ["Our DFT code projects the states on free atoms' orbitals, made orthogonal by Löwdin's method, and our own script averages over energy, so counts and shares are approximate.", "A shell's centre is the mean energy of the middle 80% of its filled states, over all its element's atoms, and its marks are the means around their 10% and 90% points. Its count includes its share of the bonds, so a formally empty shell has one too.", "Energies are from the Fermi level, and states are counted down to −12 eV, or −17 for Ga 4s and Ga 4p. A shell may have gaps between its marks, so its centre is a mean and needn't be a level. Weight in a distant band can pull a mark far out, and the centre too.", "Densities of states are of both spins, and are converged to about 5%, except beside narrow peaks and in dips. Those at the Fermi level are averaged over about 0.1 eV, so beside a steep edge they take in its tail.", "The rest of the states lies in shells that aren't named, such as most elements' outer s, or in no orbital, as between the atoms. Most metals' empty p shells aren't projected on, so their neighbours' counts and shares take in part of that weight.", "The empty d shell of Sr is projected on for the shares, and not for the counts.", "The d shell of Sr is wide enough to take in part of the neighbours' states, so its weight at the Fermi level can be too high.", "These states are calculated without spin–orbit coupling, which would split Au 5d."], "values": {"filled_shells": {"Au 5d": {"electrons_per_atom": 9.6, "centre_eV": -5.15, "lower_mark_eV": -6.1, "upper_mark_eV": -3.9}, "Ga 4s": {"electrons_per_atom": 1.3, "centre_eV": -6.12, "lower_mark_eV": -9.5, "upper_mark_eV": -1.7}, "Ga 4p": {"electrons_per_atom": 2.3, "centre_eV": -3.14, "lower_mark_eV": -7.6, "upper_mark_eV": -0.4}}, "states_at_the_fermi_level_per_eV_per_atom": 0.37, "mean_states_per_eV_per_atom_in_ranges_from_the_fermi_level": {"−1.5 to 0 eV": 0.44, "−0.3 to 0 eV": 0.43, "0 to 0.3 eV": 0.34, "0 to 1.5 eV": 0.29}, "shares_at_the_fermi_level_percent": {"Ga 4p": 61, "Sr 4d": 17, "Ga 4s": 7, "Au 5d": 6, "the rest": 9}, "states_at_the_fermi_level_per_eV_per_atom_of_its_element": {"Sr 4d": 0.35, "Au 5d": 0.085, "Ga 4s": 0.048, "Ga 4p": 0.41}}, "structure": {"cell": {"a": 7.919, "c": 4.321}, "sites": [["Sr", "2c", "1/3", "2/3", 0], ["Au", "3g", 0.3665, 0, 0.5], ["Ga", "3f", 0.1871, 0, 0], ["Ga", "3g", 0.694, 0, 0.5]], "relaxed_in": "r²SCAN", "starting_structure": "a calculated one from the Alexandria database"}, "ground_state": {"method": "r²SCAN", "program": "our DFT code", "energy_above_hull_meV_per_atom": 33, "magnetic_order": "none"}, "notes_on_the_results": {"notes": ["Within 1.5 eV of the Fermi level the density of states, per eV and atom and averaged over about 0.1 eV, is highest (0.47) at −0.70 eV. It stays above half of that from −2.93 to +1.48 eV, which reaches beyond those 1.5 eV. Within 1.5 eV of the Fermi level it is lowest (0.23) at the upper end of that range."]}, "run_times": {"this_property": ["Our DFT code, r²SCAN single point with density of states, 2 runs (11 atoms, 200 k-points, 1,500-point k-mesh for the density of states): 29 to 35 s each on 16 vCPUs (AMD EPYC).", "Of these, the runs added for the analysis of the shells (methods run: r²SCAN) used 9.3 vCPU-minutes.", "Of these, the runs added for the analysis of the Fermi level (methods run: r²SCAN) used 7.7 vCPU-minutes.", "A calculation may also rest on runs that weren't added for it."]}}